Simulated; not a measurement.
{"material": "amorphous In₅₄Sn₄₆ oxide", "family": "amorphous oxide semiconductors", "design": {"base": "In", "second": "Sn", "second_percent": 46, "third": null, "third_percent": 0, "fourth": null, "fourth_percent": 0}, "nominal_atomic_percent": {"In": 19.78, "O": 63.37, "Sn": 16.85}, "method": "One cell of this glass, which learned potentials quenched from the melt and DFT then relaxed. One cell's values scatter about the glass's. Springs kept the hot anions from pairing. So fast a quench leaves more disorder than a real glass has, and the composition may really crystallise or unmix. VASP then calculated the cells in r²SCAN+rVV10 at one k-point, without spin. A cell counts as relaxed if no force is over 0.15 eV/Å. A learned potential proposes how the ions follow a strain or a field, and directions in which it slides are pinned. That can leave one cell's modulus a fifth too high. The moduli are Voigt's averages, an upper bound. Neighbours are counted within 1.32 times the cation's usual distance to its three nearest anions, and their means are over the cations. The mean bond length averages each kind of bond's median. The formation energy is from the elements' crystals and molecules, whose runs had their own cutoff and k-meshes, with no correction. The electrons' responses are plain r²SCAN's. ε∞ is from our DFT code, by perturbation theory on a 3×3×3 mesh, with the cells as VASP had relaxed them. The ions' part of κ is VASP's, with Born charges from a finite field at one k-point. The spectrum is VASP's, of independent electrons on a 3×3×3 mesh, with the empty bands raised by HSE06's shift. Tauc's line is fitted where α is 30,000 to 200,000 per cm, and no gap is given where it ends well below the cells' lowest transitions. The index is at 633 nm, from our DFT code's ε∞, with that spectrum's dispersion.", "check_against_measurements": {"summary": "Against measurements on dense films and bulk glasses of oxides and oxynitrides, this method's mean error, and its root-mean-square error in a change, were: density 1% low and 5% (45 cases); Young's modulus 18% low and 21% (29 cases); index 1% high and 3% (34 cases); dielectric constant κ 3% low and 37% (76 cases); Tauc gap 13% low and 23% (31 cases, and 1 with no value). Over amorphous materials of all sorts, they were 1% high and 2% for 50 bond lengths, and 1% high and 13% for 53 coordination numbers. No formation energy or thermal conductivity was compared. Those cases had ε∞ from VASP's finite field at one k-point, so the index and κ with our DFT code's ε∞ haven't been compared with measurements.", "properties": {"density": {"bar": "met", "least_change_taken_as_resolved": "12%"}, "Young's modulus": {"bar": "missed, with an error in a change of 21% (23% among films), against a bar of 11% and 64% for predicting no change", "least_change_taken_as_resolved": "26%"}, "refractive index": {"bar": "missed, with an error in a change of 4.1% among films, against a bar of 3.5% and 19% for predicting no change", "least_change_taken_as_resolved": "7%"}, "dielectric constant κ": {"bar": "missed, with an error in a change of 37% (45% among films), against a bar of 15% and 90% for predicting no change", "least_change_taken_as_resolved": "57%"}, "mean bond length": {"bar": "missed, with an error in a change of 2.7% among films, against a bar of 2% and 22% for predicting no change", "least_change_taken_as_resolved": "4%"}, "mean coordination number": {"bar": "missed, with an error in a change of 13% (15% among films), against a bar of 10% and 69% for predicting no change", "least_change_taken_as_resolved": "17%"}}}, "atoms_in_the_cell": {"In": 20, "O": 64, "Sn": 17}, "density_g_per_cm3": 6.798, "youngs_modulus_gpa": 118.522, "mean_coordination": 5.811, "mean_bond_length_angstrom": 2.121, "formation_energy_ev_per_atom": -1.761, "static_dielectric_constant": 17.272, "refractive_index": 2.191, "bulk_modulus_gpa": 114.674, "shear_modulus_gpa": 44.633, "electronic_dielectric_constant": 4.482, "hse06_gap_between_levels_at_gamma_ev": 2.052, "failures": [], "structure_from_the_learned_potential": {"cubic_cell_side_angstrom": 10.936, "positions_angstrom": {"In": [[4.499, 1.114, 8.328], [6.182, 3.393, 3.637], [5.028, 6.069, 1.089], [5.296, 9.687, 6.068], [8.573, 5.763, 4.269], [3.076, 4.818, 9.65], [2.564, 8.861, 2.895], [8.042, 8.074, 2.183], [8.272, 7.71, 7.476], [2.733, 1.134, 5.161], [10.891, 7.671, 5.203], [0.364, 2.468, 0.145], [9.492, 4.851, 7.644], [5.745, 2.243, 0.56], [1.832, 4.692, 4.595], [5.589, 0.088, 3.036], [9.922, 10.772, 7.743], [10.662, 9.539, 0.361], [1.173, 2.302, 7.845], [8.535, 1.222, 2.157]], "O": [[8.945, 6.01, 2.196], [9.095, 7.96, 4.036], [6.898, 0.462, 1.141], [5.732, 3.27, 5.702], [10.423, 1.637, 9.009], [9.277, 6.329, 6.136], [1.644, 3.297, 9.593], [6.112, 0.671, 7.111], [7.148, 5.707, 7.719], [0.867, 7.53, 3.171], [10.067, 2.38, 2.887], [10.669, 4.866, 4.075], [6.947, 5.421, 0.271], [3.661, 7.158, 2.343], [7.321, 3.259, 1.889], [4.823, 2.063, 2.406], [0.975, 0.279, 7.196], [7.046, 1.412, 4.02], [2.616, 0.357, 9.583], [5.244, 8.956, 10.86], [4.814, 4.269, 8.27], [8.242, 0.174, 9.216], [0.263, 9.229, 9.204], [10.681, 7.45, 0.409], [9.661, 10.647, 3.348], [8.664, 4.352, 9.589], [8.261, 3.645, 4.878], [6.895, 8.563, 8.925], [6.473, 5.918, 4.932], [2.023, 4.909, 2.519], [1.746, 9.545, 1.018], [6.296, 7.058, 2.453], [4.806, 7.104, 7.302], [2.89, 8.521, 9.629], [1.862, 6.072, 10.928], [10.007, 6.687, 8.593], [3.996, 8.206, 4.931], [9.073, 2.435, 0.311], [10.611, 0.53, 1.049], [4.807, 4.792, 2.879], [3.101, 1.97, 7.071], [8.835, 0.618, 6.006], [1.728, 8.655, 6.687], [0.696, 1.735, 4.813], [4.152, 3.874, 0.404], [6.531, 2.774, 9.685], [10.672, 4.486, 0.803], [7.066, 9.615, 3.432], [8.22, 2.938, 7.476], [4.181, 9.799, 7.836], [9.761, 9.075, 6.447], [4.508, 0.155, 4.828], [4.043, 10.2, 2.007], [1.793, 1.998, 1.684], [4.839, 6.237, 9.961], [1.328, 6.266, 5.727], [5.146, 0.515, 10.231], [3.83, 5.54, 5.438], [10.92, 3.621, 6.666], [2.982, 3.018, 4.212], [7.158, 8.893, 6.086], [8.488, 9.185, 0.508], [1.793, 10.536, 3.887], [2.163, 6.22, 8.291]], "Sn": [[8.523, 9.816, 4.842], [8.667, 4.46, 0.862], [0.778, 7.126, 9.557], [4.902, 6.701, 3.879], [5.515, 5.095, 6.544], [0.614, 6.1, 1.703], [7.24, 1.912, 6.041], [0.5, 0.788, 2.942], [3.234, 3.344, 2.213], [2.922, 7.089, 6.541], [6.959, 10.077, 10.427], [4.878, 8.078, 9.06], [3.467, 10.144, 0.119], [6.499, 4.81, 9.392], [2.037, 9.865, 8.244], [10.17, 3.069, 4.791], [8.491, 2.215, 9.332]]}}, "structure_relaxed_by_dft": {"cubic_cell_side_angstrom": 10.925, "positions_angstrom": {"In": [[4.53, 1.169, 8.326], [6.18, 3.39, 3.631], [5.017, 6.084, 1.073], [5.3, 9.674, 6.069], [8.566, 5.756, 4.279], [3.074, 4.801, 9.632], [2.562, 8.853, 2.901], [8.031, 8.06, 2.189], [8.272, 7.703, 7.482], [2.727, 1.12, 5.173], [10.883, 7.659, 5.209], [0.363, 2.471, 0.156], [9.504, 4.852, 7.645], [5.736, 2.241, 0.558], [1.816, 4.647, 4.616], [5.583, 0.088, 3.039], [9.926, 10.757, 7.741], [10.637, 9.533, 0.354], [1.178, 2.301, 7.84], [8.523, 1.209, 2.153]], "O": [[8.895, 6.002, 2.202], [9.097, 7.955, 4.038], [6.888, 0.458, 1.131], [5.732, 3.267, 5.698], [10.419, 1.622, 8.993], [9.266, 6.323, 6.144], [1.622, 3.308, 9.587], [6.116, 0.67, 7.096], [7.136, 5.706, 7.715], [0.87, 7.516, 3.179], [10.049, 2.378, 2.882], [10.641, 4.849, 4.08], [6.929, 5.416, 0.267], [3.633, 7.144, 2.325], [7.312, 3.256, 1.882], [4.823, 2.057, 2.409], [0.991, 0.289, 7.152], [7.047, 1.403, 4.016], [2.587, 0.373, 9.583], [5.212, 8.95, 10.842], [4.811, 4.239, 8.255], [8.222, 0.17, 9.209], [0.254, 9.253, 9.185], [10.683, 7.445, 0.409], [9.665, 10.634, 3.345], [8.657, 4.351, 9.585], [8.241, 3.633, 4.884], [6.881, 8.552, 8.919], [6.465, 5.91, 4.914], [2.014, 4.888, 2.541], [1.732, 9.529, 1.019], [6.255, 7.097, 2.441], [4.801, 7.101, 7.282], [2.855, 8.508, 9.607], [1.889, 6.069, 10.919], [10.023, 6.688, 8.597], [3.981, 8.192, 4.917], [9.065, 2.433, 0.313], [10.604, 0.534, 1.041], [4.809, 4.79, 2.861], [3.114, 1.98, 7.074], [8.85, 0.632, 5.997], [1.722, 8.641, 6.683], [0.706, 1.742, 4.799], [4.145, 3.855, 0.39], [6.523, 2.755, 9.661], [10.662, 4.491, 0.816], [7.069, 9.611, 3.433], [8.216, 2.944, 7.471], [4.18, 9.799, 7.837], [9.76, 9.067, 6.451], [4.491, 0.133, 4.824], [4.032, 10.198, 2.005], [1.799, 1.993, 1.685], [4.827, 6.231, 9.933], [1.32, 6.246, 5.721], [5.13, 0.52, 10.221], [3.827, 5.521, 5.426], [10.922, 3.617, 6.661], [3.0, 3.002, 4.218], [7.162, 8.883, 6.087], [8.47, 9.176, 0.509], [1.784, 10.517, 3.89], [2.18, 6.21, 8.273]], "Sn": [[8.527, 9.81, 4.841], [8.654, 4.463, 0.864], [0.814, 7.145, 9.547], [4.879, 6.683, 3.864], [5.514, 5.091, 6.532], [0.648, 6.099, 1.695], [7.243, 1.915, 6.034], [0.505, 0.784, 2.933], [3.238, 3.338, 2.216], [2.917, 7.077, 6.518], [6.944, 10.061, 10.416], [4.858, 8.068, 9.044], [3.443, 10.146, 0.121], [6.49, 4.793, 9.377], [2.041, 9.88, 8.221], [10.146, 3.047, 4.79], [8.493, 2.206, 9.323]]}}, "run_times": ["melt and quench on the learned potential PET-MAD-S 1.6, 6 runs (101 atoms): 7,774 to 11,897 s each on 4 vCPUs (Intel Xeon).", "r²SCAN response to a field in our DFT code, 4 runs (101 atoms): 29 to 35 s each on one H100."]}